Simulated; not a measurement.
{"step": "AlBr* → Al* + Br*", "face": "γ-TiAl(110)", "about": "Part of a network of reactions for the thermal atomic layer deposition of TiAl on itself. The slab was cut from the crystal at rev-vdW-DF2's lattice (a = 2.808, c = 4.064 Å), and is 8.4 Å thick, with its lowest 57% of atoms held and Al outermost. Its indices are those of the usual four-atom cell, whose a is √2 times that one. In rev-vdW-DF2 it had the lowest surface energy, by only 1 to 3%, of 8 endings of 5 low-index faces that aren't polar, each in its smallest cell, at chemical potentials midway between those of the film's equilibria with its two neighbouring solids. In rev-vdW-DF2's tests of this slab with Cl, CO and an adatom, a finer k-mesh than the energies' moved an energy of adsorption by up to 0.02 eV (1.3%), a wider cell (where the site was the same) by 0.02 eV (1.4%), and more held layers by 0.09 eV (6.0%), where the percentages are of those energies' mean size. The film is taken to be this form of the crystal, though it may grow in another, or be amorphous. The clean slab has no moment in rev-vdW-DF2, but r²SCAN+rVV10 has a magnetic state that is 5 meV an atom lower, which isn't used.", "method": "Plane-wave PAW DFT in our DFT code. rev-vdW-DF2 made the structures and vibrations, from starts that learned potentials proposed, and r²SCAN+rVV10, optB88-vdW and RPBE are single points on those structures. optB88-vdW is close kin to rev-vdW-DF2, so their agreement shows little, and RPBE has no dispersion, so it binds large fragments too weakly. A star marks what is adsorbed. Each fragment is alone in its cell on a clean face, where a film that grows is crowded and rough. Energies are electronic, with no zero-point energy unless they say so. The slab is Al48Ti36, with its lowest 48 atoms held, in a cell of 1.37 nm² by 25 Å, with a dipole correction. Its k-mesh is 2×2 shifted for structures and 3×3 for energies, which are extrapolated from a Gaussian smearing of 0.2 eV. Each energy had a search for lower electronic states. rev-vdW-DF2's also tested for a magnet, and the other methods have spin only where it found one. Wavenumbers are with the slab held still, so by the reduced mass the stretch of a bond to one of its atoms is too low, by up to about half where that atom is much the lighter. Reactants and products are each at their lowest found, and apart, from runs that aren't among those timed here. Free molecules and solids were relaxed in rev-vdW-DF2 too, in cells and meshes of their own, and each method has one cutoff for them and the slab. Atoms count as bonded within 1.22 times the sum of their covalent radii plus 0.1 Å, and hollows of different stacking aren't told apart.", "search": "The learned potential PET-MAD began 18 scans and 40 guesses with the bonds half made, and refined the lowest, which it also tried at 24 other places. Another learned potential climbed from 32 copies of the lowest tops. DFT tried 3 of the lowest paths, and a lower one may exist. Moves between sites and conformers are taken to be faster than the step. One calculator jumped between all these structures, which is the likely cause of any warning on its trajectory's energy.", "known_errors": ["Against 15 barriers of small molecules on Ru, Rh, Ir and NiAl, derived from measurements (three are those of functionals that match molecular beams, one of them RPBE), the mean absolute error was 0.41 eV (46% of the mean size) in rev-vdW-DF2, 0.50 (55%) in r²SCAN+rVV10, 0.35 (39%) in optB88-vdW and 0.16 (18%) in RPBE. On average rev-vdW-DF2 put the 7 from the gas 0.56 eV (77%) too low, the 5 splittings on the surface 0.29 eV (31%) too low and the 3 recombinations 0.28 eV (22%) too high. In rev-vdW-DF2, 29 differences between them of over 0.2 eV (0.87 on average) were 58% off, and 86% had the right sign. So rev-vdW-DF2 missed our pass mark (0.2 eV and 25%, with differences under 50% off and 85% right in sign). RPBE met it. Trends between faces are barely tested. No measured case had a halogen, a precursor or a large ligand, or was on Mo or a silicide.", "In all 26 whole reactions that were checked against tabulated enthalpies (of metal halides, carbonyls and RuO₄), all four methods put the way from the gaseous precursor to the film too far uphill, by a mean 1.6 to 1.9 eV a molecule (47% to 57% of the mean size). Their spread doesn't show this error, and how it's shared among the steps is unknown.", "A random 162 steps were searched again on PET-MAD alone, about three times as hard and from another seed. In rev-vdW-DF2 its top was over 0.1 eV lower (about 14% of a typical barrier) in 24, and that much higher in 11. Only 10 of the lower ones were converged saddles that lead to the products, and those were at most 0.5 eV lower.", "As a test of the program alone, VASP made r²SCAN+rVV10 single points on the same structures for 1099 steps of smaller fragments without spin. Its barriers differed from our DFT code's by a mean 0.004 eV (0.6% of their mean size), and by at most 0.03."], "outcome": "The top is a saddle that was converged on DFT's forces, with a negative curvature along its mode. DFT relaxations from its two sides gave the structures before and after it. Those could stop at 0.05 eV/Å, so either may be a shelf and no true minimum.", "top_above_the_reactants_eV": {"rev-vdW-DF2": 0.87, "r²SCAN+rVV10": 1.04, "optB88-vdW": 0.86, "RPBE": 0.98, "range": "0.18 eV, 19% of their mean size (0.18 eV without RPBE)"}, "top_above_the_free_molecule_eV": {"rev-vdW-DF2": -1.5, "r²SCAN+rVV10": -1.82, "optB88-vdW": -1.43, "RPBE": -1.07, "range": "0.75 eV, 52% of their mean size (0.39 eV without RPBE)", "signs": "agree"}, "reaction_energy_eV": {"rev-vdW-DF2": 0.79, "r²SCAN+rVV10": 0.95, "optB88-vdW": 0.79, "RPBE": 0.89, "range": "0.16 eV, 19% of their mean size (0.16 eV without RPBE)", "signs": "agree"}, "rates": {"about": "By transition-state theory, at kT/h over the highest in free energy of the top and the two sides, with no tunnelling, diffusion or count of equivalent paths. Where two fragments meet, a constant is per site, and is to be multiplied by both coverages. The adsorbate's atoms vibrate harmonically on a rigid slab, with imaginary modes and those under 50 cm⁻¹ raised to that, which understates the entropy of what is loosely bound.", "°C": [200, 300, 400], "forward": {"rev-vdW-DF2_zero_point_change_to_the_top_eV": -0.02, "rev-vdW-DF2_prefactor_over_the_top_at_300_°C_per_s": "2.1e+12", "log10_rate_constant_per_s": {"rev-vdW-DF2": [3.2, 4.8, 5.9], "r²SCAN+rVV10": [1.4, 3.3, 4.7], "optB88-vdW": [3.3, 4.9, 6.0], "RPBE": [2.0, 3.8, 5.1], "range": [1.9, 1.6, 1.3], "range_without_RPBE": [1.9, 1.6, 1.3]}}, "backward": {"rev-vdW-DF2_zero_point_change_to_the_top_eV": 0.0, "rev-vdW-DF2_prefactor_over_the_top_at_300_°C_per_s": "1.3e+12", "log10_rate_constant_per_s": {"rev-vdW-DF2": [11.3, 11.4, 11.5], "r²SCAN+rVV10": [11.1, 11.3, 11.4], "optB88-vdW": [11.3, 11.5, 11.6], "RPBE": [11.2, 11.3, 11.5], "range": [0.2, 0.2, 0.2], "range_without_RPBE": [0.2, 0.2, 0.2]}}, "from_the_gas": {"about": "Of an ideal gas that is trapped at every collision, and then either leaves or takes this step, on 15 sites a nm².", "collisions_per_site_and_s_at_10_Pa": [7800.0, 7100.0, 6500.0], "log10_chance_per_collision": {"rev-vdW-DF2": [0.0, 0.0, 0.0], "r²SCAN+rVV10": [0.0, 0.0, 0.0], "optB88-vdW": [0.0, 0.0, 0.0], "RPBE": [0.0, 0.0, 0.0], "range": [0.0, 0.0, 0.0], "range_without_RPBE": [0.0, 0.0, 0.0]}}}, "in_rev-vdW-DF2": {"apart": {"AlBr*": "Al to 4 Al and 1 Ti", "Al*": "Al to 4 Al and 1 Ti", "Br*": "Br to 2 Al"}, "along_the_path": {"before": {"eV_against_the_top_on_the_structures_mesh": -0.84, "parting_Al1–Br2_Å": 2.29, "bonded": "Al to 4 Al and 1 Ti"}, "top": {"eV_against_the_top_on_the_structures_mesh": 0.0, "parting_Al1–Br2_Å": 3.62, "bonded": "Al to 4 Al and 2 Ti; Br to 1 Al"}, "after": {"eV_against_the_top_on_the_structures_mesh": -0.09, "parting_Al1–Br2_Å": 4.07, "bonded": "Al to 4 Al and 2 Ti; Br to 2 Al"}}, "at_the_top": {"bonds_to_the_slab_Å": {"Al1–Al(s)": [2.6, 2.64, 3.0, 3.07], "Al1–Ti(s)": [2.62, 3.18], "Br2–Al(s)": [2.42]}, "bader_charge_e": -1.04, "bader_charges_e": {"Al1": -0.25, "Br2": -0.78}, "work_function_eV": {"clean": 4.29, "with_it": 4.64}, "d_band_centre_of_the_bonded_atoms_when_clean_eV": 1.13, "largest_move_of_a_slab_atom_Å": 0.22, "wavenumbers_cm-1": "34i 31 80 153 204 228", "structure_Å": "Al1 0.00 0.00 1.11; Br2 2.02 -2.68 2.47; Ti(s) 0.02 2.17 -1.22; Ti(s) 0.12 -0.60 -1.44; Al(s) 2.17 -1.96 0.16; Al(s) -2.01 -1.93 -0.01; Al(s) 2.25 0.84 0.01; Al(s) -2.22 0.82 0.04"}}, "notes": ["No barrier was sought between the gas and its adsorbed state."], "run_times": ["a search for a fragment's poses with the learned potential PET-MAD (86 atoms): 250 s on 16 vCPUs (Intel Xeon).", "a search for a step's saddles with the learned potential PET-MAD (86 atoms): 340 s on 16 vCPUs (AMD EPYC).", "rev-vdW-DF2 search for a saddle and its ends in our DFT code, with the learned potential PET-MAD choosing the steps, 2 runs (86 atoms): 461 to 677 s each on 16 vCPUs (AMD EPYC, Intel Xeon).", "rev-vdW-DF2 relaxation of a slab in our DFT code (84 atoms): 24 s on 16 vCPUs (AMD EPYC).", "rev-vdW-DF2 single point on a slab in our DFT code, with a search for lower electronic states, 3 runs (84 to 86 atoms): 22 to 411 s each on 16 vCPUs (AMD EPYC).", "r²SCAN+rVV10 single point on a slab in our DFT code, with a search for lower electronic states, 2 runs (84 to 86 atoms): 85 to 458 s each on 16 vCPUs (AMD EPYC, Intel Xeon).", "optB88-vdW single point on a slab in our DFT code, with a search for lower electronic states, 2 runs (84 to 86 atoms): 35 to 106 s each on 16 vCPUs (AMD EPYC, Intel Xeon).", "RPBE single point on a slab in our DFT code, with a search for lower electronic states, 2 runs (84 to 86 atoms): 26 to 29 s each on 16 vCPUs (AMD EPYC).", "searches for saddles and their ends with a learned potential, and not DFT (86 atoms): 27 s on one shared H100.", "rev-vdW-DF2 force constants of an adsorbate by finite differences in our DFT code (86 atoms): 316 s on 16 vCPUs (Intel Xeon)."]}